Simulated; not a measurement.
{"formula": "HfTi2Mn", "space_group": "Immm", "property": "magnetic ground state among collinear orders", "method": {"name": "r²SCAN", "program": "dft", "known_error": "On metals of V to Ni other than oxides and halides in our tests, it told rightly whether a magnet has a net moment or is an antiferromagnet in 82 of 96, made strong magnets' net moments 14% too large on average, and gave moments to 13 of 22 that have no magnetic order. Its competing phases and elements may have used any of our builds. Put on one zero, their energies agreed within 0.13 meV per atom in nine of ten, but about one magnetic run in fifty ended in another state."}, "notes": ["The values leave out spin–orbit coupling."], "values": {"magnetic_order": "none", "kind_of_order_is_decided_in_this_method": true, "net_moment_μB_per_formula_unit": 0.0}, "structure": {"cell": {"a": 3.103, "b": 4.584, "c": 9.245}, "sites": [["Hf", "2a", 0, 0, 0], ["Ti", "4j", 0.5, 0, 0.2892], ["Mn", "2c", 0.5, 0.5, 0]], "relaxed_in": "r²SCAN", "starting_structure": "a calculated one from the Alexandria database"}, "ground_state": {"method": "r²SCAN", "program": "dft", "energy_above_hull_meV_per_atom": 21}, "notes_on_the_results": {"notes": ["No lower state came from starting with parallel or opposed spins."]}}